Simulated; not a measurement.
{"material": "amorphous SiO₂/largely crystalline HfO₂ with an oxide layer of 50% Sc and 50% Ta, at 10.9×10¹⁴ cations/cm²", "family": "thinner and thicker dipole layers between amorphous silica and largely crystalline hafnia", "design": {"dopant": "Ta", "codopant": "Sc", "share": 50, "cations": 12}, "added_cations_1e14_per_cm2": {"Sc": 5.44, "Ta": 5.44}, "method": "Learned potentials made this structure. NEP89 quenched the two films, and PET-MAD relaxed them, and then, with every mass set to 25 u, melted the middle of the stack at 5000 K, held it at 3200 K for 4.5 ps, cooled it to 1400 K in 9 ps and then to 100 K, and relaxed it. r²SCAN at 500 eV (PAW, Γ point, dipole correction) then relaxed it for up to 12 steps, towards 0.12 eV/Å. Atoms tagged 0 stayed where the potentials put them, and those tagged 2 moved as one body. The undoped stacks' and crystalline oxides' values were calculated beforehand in the DFT code, with the same PAW files. A threshold shift is the vacuum step of a blank, which is the same stack with a layer of HfO₂, less this stack's. The blank's layer has as many cations as this one. What HSE06 adds to the blank is taken from a blank with eight. No cell was tested for whether bonds still join the silica to the hafnia.", "check_against_measurements": "At this dose the method failed its check. With La, Al and Y, mean shifts from the blank were 0.37 V off, where predicting no shift gives 0.29, though the three came out in the measured order. From the stack with no layer, which wasn't the check's zero, they were 0.20 V off. The measured values were interpolated or scaled from other doses, and the other elements and quantities are unchecked at this one. Measured with Sc alone, in other stacks: −0.05 V for a whole film of its oxide, with fixed charge taken out (Adachi et al., ECS Transactions 11(4), 157, 2007). Measured with Ta alone, in other stacks: about +0.1 V from a cap of unknown dose (Sato et al., VLSI Symposium 2008).", "limits": "There is no silicon channel, gate metal or fixed charge, and the layer was put at the interface by hand. The potentials have no explicit long-range electrostatics. PET-MAD's energies favour large dipoles more than r²SCAN's do, so it probably exaggerates differences between layers. The slab's free faces can set its gap. The melt's height is fixed by an assumed volume for each oxide, which the added thickness mostly repeats.", "note": "This is one small glass. Its step scatters from glass to glass by 0.6 to 1.2 V, depending on the layer, so only the mean of many is a prediction. A state's shares are as the DFT code divides it among the atoms, and another division would give other shares.", "zero_of_the_shifts": "The blank only adds HfO₂ to HfO₂, which should shift nothing, yet its vacuum step lies 0.41 ± 0.05 V from that of the stack with no layer, for an unknown cause. So the zero of these shifts is unsure by about that much, and those from the blank were mostly more negative than the measured ones. This layer's mean shift is negative from the blank and positive from the stack with no layer, so the calculation doesn't show which way it moves a threshold.", "threshold_shift_of_all_cells_V": {"mean": -0.111, "standard_error": 0.075, "cells": 128, "mean_from_the_stack_with_no_layer": 0.299}, "r2SCAN": {"vacuum_step_hafnia_less_silica_eV": -2.044, "slab_gap_eV": 3.871, "highest_filled_state_shares": {"O": 0.95, "Si": 0.03, "Hf": 0.0, "Sc": 0.02, "Ta": 0.0}, "lowest_empty_state_shares": {"O": 0.3, "Si": 0.0, "Hf": 0.03, "Sc": 0.25, "Ta": 0.42}, "threshold_shift_V": 0.113, "largest_force_left_eV_per_angstrom": 1.12, "dopants": {"Sc": {"effective_coordination_number": 4.76, "oxygen_bond_angstrom": 2.064, "share_of_its_oxygens_on_Si": 0.19, "share_of_its_oxygens_on_Hf": 0.42}, "Ta": {"effective_coordination_number": 4.89, "oxygen_bond_angstrom": 1.934, "share_of_its_oxygens_on_Si": 0.08, "share_of_its_oxygens_on_Hf": 0.4}}, "Si_O_Si_bridges": 45, "oxygens_on_one_Si": 6, "O_O_bonds": 0}, "structure_from_the_learned_potentials": {"cell_angstrom": [10.5, 10.5, 31.0], "elements": "O O O Si O Si O Si O O O Si Si O Si O Si O O Si O O O Si Si O O O Si Si O Si O Si O Si O Si O Si O O Si O Si O O O O Si O O O O O O O O O O Si O Si O Si O O O O O Si O O O O O Hf O Hf Hf Hf Hf O O O O Hf O O Hf O O Hf O O Hf O O Hf O O O Hf O O O O Hf O Hf Hf O O O Hf O Hf O Hf O Hf O O Hf O O O O O O O O O O Hf Hf O Hf O Hf O O Hf O O O O O O O Sc O Ta Ta Ta Ta O O O O O O O Sc O O O Sc O O Sc O O Ta O Sc O Sc O Ta", "tags": "000101100101110000010110110111000110101010011011010010101100001101010001111121112211212122222212221121112121221222111212111222212112112122122112111111111111111111111111111111111111", "positions_angstrom": [[5.747, 2.725, 7.834], [1.735, 3.892, 5.865], [0.318, 4.396, 8.012], [6.2, 3.089, 9.354], [6.294, 5.914, 7.694], [3.541, 4.136, 10.947], [2.271, 4.201, 9.917], [0.259, 4.372, 6.384], [9.318, 0.576, 5.603], [5.262, 5.744, 14.032], [5.131, 6.697, 5.598], [9.736, 8.455, 11.505], [0.94, 4.974, 9.395], [8.617, 4.78, 12.555], [8.843, 1.992, 6.264], [10.344, 5.91, 5.981], [7.461, 5.685, 8.796], [9.013, 8.357, 6.243], [1.593, 8.544, 7.967], [6.719, 7.887, 10.811], [6.5, 4.325, 5.643], [5.708, 8.812, 9.919], [8.16, 8.591, 11.08], [5.953, 2.95, 6.245], [1.583, 8.03, 9.476], [3.721, 9.162, 16.887], [3.918, 0.04, 8.83], [10.216, 5.008, 10.457], [10.001, 5.376, 12.038], [4.271, 8.956, 9.176], [9.634, 3.344, 5.774], [9.035, 6.769, 6.445], [1.346, 0.962, 8.636], [1.429, 3.122, 12.823], [3.996, 5.526, 11.676], [6.416, 5.857, 6.064], [0.299, 8.555, 10.283], [2.049, 9.017, 6.485], [8.296, 1.386, 12.335], [10.226, 0.905, 8.666], [7.075, 6.48, 10.115], [4.352, 7.884, 7.937], [3.193, 3.701, 6.593], [1.511, 6.46, 9.271], [4.64, 6.586, 12.732], [0.735, 9.336, 5.627], [3.016, 8.484, 10.132], [5.926, 7.475, 12.165], [9.304, 1.963, 7.832], [6.609, 1.457, 11.838], [8.743, 6.346, 8.018], [9.842, 10.011, 7.94], [0.775, 4.607, 12.756], [4.4, 3.028, 5.68], [10.02, 7.022, 12.236], [3.531, 5.275, 7.074], [4.861, 3.668, 10.116], [2.893, 3.134, 12.086], [7.236, 1.981, 5.928], [2.794, 10.474, 6.592], [9.833, 9.723, 6.34], [7.792, 6.409, 5.49], [9.772, 0.882, 11.791], [6.675, 1.817, 10.234], [3.943, 6.858, 6.7], [9.741, 0.921, 10.19], [7.516, 4.09, 9.113], [5.25, 6.206, 17.074], [2.828, 7.73, 5.887], [3.059, 2.506, 7.715], [2.815, 0.906, 7.945], [5.778, 0.134, 12.146], [9.102, 0.265, 21.362], [2.161, 5.494, 21.577], [10.465, 5.596, 16.383], [3.931, 10.412, 19.89], [0.466, 5.629, 25.08], [7.096, 3.67, 15.408], [9.319, 3.982, 19.826], [0.425, 1.393, 21.368], [2.217, 8.294, 23.975], [7.464, 5.63, 25.08], [7.569, 5.902, 16.209], [9.144, 5.464, 21.23], [7.466, 6.882, 23.496], [2.248, 0.241, 21.785], [9.215, 8.293, 23.978], [5.669, 2.767, 21.782], [7.463, 4.158, 23.692], [5.712, 3.042, 23.982], [0.464, 9.408, 23.692], [9.213, 4.482, 25.507], [7.466, 0.378, 25.086], [7.463, 1.632, 23.504], [7.552, 8.217, 19.915], [0.465, 0.377, 25.086], [5.719, 9.73, 25.507], [2.215, 4.48, 25.51], [2.244, 4.027, 20.08], [2.274, 2.762, 21.765], [7.468, 9.411, 23.689], [5.69, 8.016, 21.779], [7.45, 6.733, 21.364], [0.316, 0.131, 15.662], [5.71, 1.674, 25.458], [8.811, 3.074, 17.694], [2.213, 6.922, 25.448], [0.406, 6.637, 21.38], [5.715, 6.925, 25.45], [3.964, 5.63, 25.078], [5.681, 4.1, 20.142], [3.961, 4.157, 23.69], [9.213, 9.729, 25.51], [9.216, 1.672, 25.458], [2.239, 9.347, 20.333], [9.272, 7.954, 21.845], [5.696, 9.336, 20.181], [2.212, 1.67, 25.461], [7.306, 1.616, 18.004], [5.712, 4.484, 25.504], [3.99, 1.35, 21.41], [5.714, 5.472, 21.756], [3.982, 2.633, 19.743], [2.213, 3.04, 23.985], [0.464, 6.881, 23.495], [3.965, 6.882, 23.494], [2.217, 9.728, 25.505], [7.543, 2.928, 19.939], [9.217, 6.923, 25.452], [9.242, 2.762, 21.822], [5.729, 0.189, 21.753], [0.464, 1.63, 23.503], [2.196, 8.008, 21.843], [3.98, 5.219, 19.837], [9.213, 3.042, 23.984], [3.976, 6.547, 21.417], [3.962, 1.631, 23.503], [5.718, 8.294, 23.976], [6.82, 5.735, 19.604], [3.967, 0.377, 25.085], [3.969, 9.41, 23.691], [5.642, 9.354, 14.86], [7.45, 1.446, 21.414], [0.465, 4.157, 23.693], [3.001, 0.053, 14.123], [3.657, 7.742, 13.193], [0.379, 1.965, 12.289], [9.03, 0.352, 18.416], [6.017, 8.62, 17.971], [8.979, 5.521, 18.391], [3.854, 7.419, 17.82], [5.263, 1.122, 17.337], [1.901, 0.991, 15.227], [5.746, 5.021, 15.674], [3.992, 2.787, 17.574], [0.188, 6.617, 17.978], [6.785, 0.507, 19.594], [5.825, 3.426, 18.11], [4.356, 3.761, 15.965], [0.468, 2.824, 19.89], [2.8, 1.44, 16.781], [0.65, 5.367, 19.532], [0.682, 10.478, 19.87], [9.39, 9.386, 19.915], [6.255, 2.735, 12.74], [9.395, 8.069, 17.618], [0.503, 7.919, 19.778], [9.262, 9.96, 16.745], [7.416, 0.204, 16.47], [1.948, 7.02, 17.595], [7.326, 6.872, 18.056], [2.545, 3.828, 18.043], [10.023, 9.855, 12.334], [8.918, 4.416, 16.334], [3.937, 7.922, 19.813], [4.529, 9.528, 13.252], [1.706, 2.637, 14.354], [7.997, 3.238, 13.539], [9.531, 3.43, 14.937], [5.439, 9.843, 16.606]]}, "structure_after_r2SCAN": {"cell_angstrom": [10.5, 10.5, 31.0], "elements": "O O O Si O Si O Si O O O Si Si O Si O Si O O Si O O O Si Si O O O Si Si O Si O Si O Si O Si O Si O O Si O Si O O O O Si O O O O O O O O O O Si O Si O Si O O O O O Si O O O O O Hf O Hf Hf Hf Hf O O O O Hf O O Hf O O Hf O O Hf O O Hf O O O Hf O O O O Hf O Hf Hf O O O Hf O Hf O Hf O Hf O O Hf O O O O O O O O O O Hf Hf O Hf O Hf O O Hf O O O O O O O Sc O Ta Ta Ta Ta O O O O O O O Sc O O O Sc O O Sc O O Ta O Sc O Sc O Ta", "tags": "000101100101110000010110110111000110101010011011010010101100001101010001111121112211212122222212221121112121221222111212111222212112112122122112111111111111111111111111111111111111", "positions_angstrom": [[5.747, 2.725, 7.834], [1.735, 3.892, 5.865], [0.318, 4.396, 8.012], [6.205, 3.099, 9.349], [6.294, 5.914, 7.694], [3.567, 4.166, 10.95], [2.297, 4.218, 9.914], [0.259, 4.372, 6.384], [9.318, 0.576, 5.603], [5.502, 5.735, 13.951], [5.131, 6.697, 5.598], [9.765, 8.458, 11.499], [0.963, 4.98, 9.384], [8.598, 4.81, 12.488], [8.843, 1.992, 6.264], [10.344, 5.91, 5.981], [7.461, 5.685, 8.796], [9.013, 8.357, 6.243], [1.593, 8.544, 7.967], [6.742, 7.921, 10.766], [6.5, 4.325, 5.643], [5.758, 8.836, 9.843], [8.198, 8.58, 11.047], [5.953, 2.95, 6.245], [1.616, 8.032, 9.476], [3.698, 9.931, 16.456], [3.918, 0.04, 8.83], [10.234, 5.022, 10.437], [10.014, 5.374, 12.016], [4.293, 8.964, 9.157], [9.634, 3.344, 5.774], [9.035, 6.769, 6.445], [1.346, 0.962, 8.636], [1.463, 3.11, 12.81], [4.029, 5.557, 11.683], [6.416, 5.857, 6.064], [0.345, 8.57, 10.298], [2.049, 9.017, 6.485], [8.36, 1.464, 12.35], [10.226, 0.905, 8.666], [7.066, 6.484, 10.114], [4.352, 7.884, 7.937], [3.193, 3.701, 6.593], [1.537, 6.465, 9.266], [4.712, 6.565, 12.77], [0.735, 9.336, 5.627], [3.054, 8.483, 10.135], [5.879, 7.584, 12.107], [9.304, 1.963, 7.832], [6.694, 1.451, 11.816], [8.743, 6.346, 8.018], [9.842, 10.011, 7.94], [0.776, 4.585, 12.738], [4.4, 3.028, 5.68], [10.049, 7.024, 12.235], [3.531, 5.275, 7.074], [4.882, 3.686, 10.117], [2.926, 3.162, 12.084], [7.236, 1.981, 5.928], [2.794, 10.474, 6.592], [9.833, 9.723, 6.34], [7.792, 6.409, 5.49], [9.806, 0.901, 11.784], [6.724, 1.848, 10.226], [3.943, 6.858, 6.7], [9.734, 0.905, 10.186], [7.516, 4.09, 9.113], [5.334, 6.86, 16.725], [2.828, 7.73, 5.887], [3.059, 2.506, 7.715], [2.815, 0.906, 7.945], [5.956, 0.067, 12.029], [9.081, 0.991, 20.963], [2.142, 6.2, 21.238], [10.587, 6.069, 16.111], [3.932, 11.103, 19.514], [0.45, 6.322, 24.697], [7.143, 3.792, 15.559], [9.304, 4.616, 19.535], [0.422, 2.046, 21.0], [2.202, 8.986, 23.592], [7.449, 6.323, 24.697], [7.646, 6.214, 15.907], [9.123, 6.187, 20.873], [7.451, 7.575, 23.114], [2.239, 0.921, 21.385], [9.2, 8.986, 23.595], [5.658, 3.466, 21.425], [7.448, 4.851, 23.31], [5.697, 3.735, 23.599], [0.449, 10.101, 23.31], [9.198, 5.175, 25.124], [7.451, 1.07, 24.703], [7.448, 2.324, 23.122], [7.546, 8.906, 19.526], [0.45, 1.069, 24.704], [5.704, 10.423, 25.125], [2.2, 5.172, 25.127], [2.239, 4.714, 19.755], [2.297, 3.444, 21.409], [7.452, 10.104, 23.306], [5.659, 8.723, 21.381], [7.434, 7.435, 20.976], [0.609, 0.093, 15.447], [5.695, 2.367, 25.076], [9.004, 3.632, 17.568], [2.198, 7.615, 25.065], [0.382, 7.33, 21.007], [5.7, 7.618, 25.067], [3.948, 6.322, 24.695], [5.662, 4.822, 19.77], [3.946, 4.849, 23.307], [9.198, 10.421, 25.128], [9.201, 2.365, 25.076], [2.234, 10.038, 19.92], [9.264, 8.682, 21.464], [5.7, 10.025, 19.771], [2.197, 2.362, 25.078], [7.479, 2.158, 17.518], [5.697, 5.177, 25.121], [3.99, 2.027, 21.043], [5.692, 6.173, 21.373], [4.044, 3.308, 19.395], [2.198, 3.732, 23.602], [0.449, 7.574, 23.112], [3.95, 7.575, 23.112], [2.202, 10.42, 25.123], [7.453, 3.635, 19.529], [9.202, 7.616, 25.069], [9.192, 3.476, 21.43], [5.736, 0.886, 21.343], [0.449, 2.322, 23.12], [2.187, 8.715, 21.436], [3.94, 5.908, 19.489], [9.198, 3.734, 23.601], [3.95, 7.261, 21.02], [3.947, 2.323, 23.12], [5.702, 8.986, 23.593], [6.811, 6.442, 19.23], [3.952, 1.07, 24.703], [3.954, 10.102, 23.309], [5.876, 9.519, 14.683], [7.4, 2.16, 21.01], [0.45, 4.849, 23.31], [3.39, 0.288, 13.945], [3.752, 7.69, 13.358], [0.457, 1.948, 12.222], [9.058, 0.856, 17.902], [5.984, 9.31, 17.595], [8.991, 6.147, 18.082], [3.883, 8.111, 17.351], [5.411, 1.825, 16.942], [2.217, 0.97, 15.194], [5.78, 5.208, 15.768], [3.87, 3.332, 17.281], [0.209, 7.226, 17.632], [6.859, 1.164, 19.178], [5.635, 4.392, 17.624], [4.161, 4.146, 15.608], [0.478, 3.491, 19.587], [2.767, 1.848, 16.782], [0.655, 6.028, 19.208], [0.649, 11.141, 19.511], [9.35, 10.052, 19.578], [6.243, 2.67, 12.758], [9.316, 8.554, 17.139], [0.43, 8.578, 19.371], [9.293, 10.378, 16.258], [7.485, 0.778, 15.968], [1.95, 7.738, 17.264], [7.346, 7.447, 17.608], [2.46, 4.433, 17.736], [10.013, 9.865, 12.339], [9.07, 4.877, 16.12], [3.928, 8.603, 19.371], [4.692, 9.46, 13.098], [1.726, 2.556, 14.323], [7.901, 3.359, 13.567], [9.561, 3.721, 14.808], [5.521, 10.485, 16.203]]}, "run_times": ["melt and quench of 2 cells with the learned potential PET-MAD, 64 runs (180 atoms): 2,666 to 7,675 s each on 4 vCPUs (AMD EPYC, Intel Xeon).", "r²SCAN relaxation, 128 runs (180 atoms): 144 to 955 s each on 16 vCPUs (AMD EPYC, Intel Xeon).", "HSE06 single point, 4 runs (180 atoms): 532 to 933 s each on 16 vCPUs (AMD EPYC)."]}